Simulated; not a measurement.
{"formula": "Mg2PtAu4", "space_group": "I4/mmm", "property": "band gap", "method": {"name": "HSE06, without phonons or spin–orbit coupling", "program": "dft", "known_error": "In our tests HSE06 closed several narrow gaps, of up to 0.3 eV, and an optical one of 0.75 eV. A zero can also be false where the real crystal has a lower symmetry."}, "values": {"band_gap_eV": 0.0, "band_gap_with_spin_orbit_eV": null}, "structure": {"cell": {"a": 5.581, "c": 8.169}, "sites": [["Mg", "4c", 0, 0.5, 0], ["Pt", "2a", 0, 0, 0], ["Au", "8f", 0.25, 0.25, 0.25]], "relaxed_in": "r²SCAN", "starting_structure": "a calculated one from the Alexandria database"}, "ground_state": {"method": "r²SCAN", "program": "dft", "energy_above_hull_meV_per_atom": 35, "band_gap_eV": 0.0, "band_gap_with_spin_orbit_eV": 0.0, "magnetic_order": "none"}, "notes_on_the_results": {"notes": ["HSE06 with spin–orbit coupling wasn't run, since so plain a metal would have no gap with it either."]}, "run_times": {"this_property": ["HSE06 single point with band energies (7 atoms, 5×5×5 k-mesh, bands at 12 k-points): 21 s on 16 vCPUs (AMD EPYC)."]}}